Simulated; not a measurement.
{"formula": "AgCu3O2", "space_group": "R-3m", "property": "point defect", "of": {"defect": "Cu on Ag's site"}, "method": {"name": "r²SCAN supercell at one k-point, searched from several starting structures in PBEsol, corrected for its size, and set against HSE06's band edges", "program": "VASP 6.6.1, with our DFT code for the band edges and the permittivity, and pydefect 0.10.1 for the correction"}, "notes": ["Charges from +2 to −2 were calculated, in a supercell of 54 atoms whose images lie 9.8 Å apart. There, at one mean-value k-point, away from Γ, VASP relaxed twelve defect structures with PBEsol, and then, with r²SCAN, the best at each charge that the defect held. A relaxation stops, often at its first step in the second functional, once it is predicted to gain under 4 meV more in the first or 8 meV in the second, and that gain is counted. One that runs out of steps may have up to 50 meV left. The size correction (after Kumagai and Oba) uses a static permittivity of 7.6 to 10.5 by axis.", "Where Cu has a partly filled d or f shell, its levels are less sure, since r²SCAN misplaces such a shell.", "An electron that might trap itself beside it wasn't sought. Only the nearest neighbours are listed, so longer bonds may be left out.", "The remaining notes are on the crystal's structure and ground state.", "r²SCAN binds monovalent Cu in oxides too weakly against divalent Cu and the metal, by about 0.1 eV for each Cu atom in our test against measurement. So it makes Cu₂O unstable against CuO and Cu, though the real one is stable.", "r²SCAN puts Cu's and Ag's filled d levels too high, so such a compound's gap is typically 0.8 to 1.5 eV too narrow, and can close."], "caution": "Some of these results are doubtful; see the notes after them.", "values": {"host_band_gap_eV": 1.95, "stable_charges": [0], "transition_levels": [], "formation_energy_with_fermi_level_at_valence_band_top_eV": {"0": -0.12}, "formation_energy_with_fermi_level_in_mid_gap_eV": -0.12, "growth_for_these_energies": {"favours_the_defect": "most", "chemical_potentials_from_elements_at_0_K_eV": {"Cu": 0.0, "Ag": 0.0}, "in_equilibrium_with": ["the phases into which the crystal would decompose, in its place", "elemental Ag", "elemental Cu"]}}, "structure": {"cell": {"a": 5.671, "c": 9.123}, "sites": [["Ag", "3a", 0, 0, 0], ["Cu", "9e", 0.5, 0, 0], ["O", "6c", 0, 0, 0.2457]], "relaxed_in": "r²SCAN", "starting_structure": "a calculated one from the Open Quantum Materials Database"}, "ground_state": {"method": "r²SCAN", "program": "our DFT code", "energy_above_hull_meV_per_atom": 77, "magnetic_order": "none"}, "notes_on_the_results": {"notes": ["Its formation energy is below zero at every Fermi level, so either the crystal takes up this defect in bulk, or a competing phase that would limit it isn't listed.", "Aligned by the mean electrostatic potential, HSE06's valence-band top lies 0.75 eV below r²SCAN's, and its conduction-band bottom 0.30 eV above r²SCAN's, whose gap is 0.91 eV with the supercell's settings. Unless it is said below, a deep level stays put while those edges move, so its depth changes by that edge's shift.", "The defect is neutral at every Fermi level, with no level in the gap.", "At a charge of 0, it has 2 O at 1.90 Å, where Ag had 2 O at 2.24 Å.", "These energies put the crystal 77 meV per atom above its competing phases of other formulas, so it is taken as level with them, which narrows the chemical potentials' range or fixes them.", "O₂ is taken as no richer than at 1000 K and 1 bar, and all else is at 0 K. No growth is in equilibrium with so unstable a crystal. Its own atoms' chemical potentials are on average 0.08 eV higher than those that are used, and one element's may be many times that, which would shift the formation energies, but not the levels.", "The remaining notes are on the crystal's structure and ground state.", "The crystal's relaxation moved far from the starting structure."], "on_the_method": {"known_error": "This sort of defect wasn't checked systematically, but donors' levels deeper than 0.1 eV were 0.4 eV from measured ones on average, and anion vacancies' 0.6 eV; formation energies were 0.5 eV off for Schottky and Frenkel pairs, nearly all in halides, and a like calculation of neutral oxygen vacancies was 0.8 eV off."}}, "run_times": {"this_property": ["Our DFT code, r²SCAN single point (6 atoms, 5×5×5 k-mesh): 5 s on 4 vCPUs (Intel Xeon).", "Our DFT code, HSE06 single point with band energies (6 atoms, 175 k-points, bands at 4 k-points): 43 s on 16 vCPUs (AMD EPYC).", "Our DFT code, r²SCAN single point with band energies (6 atoms, 200 k-points, bands at 4 k-points): 5 s on 4 vCPUs (Intel Xeon).", "Our DFT code, r²SCAN DFPT Γ-point phonons, permittivity and Born charges with their ground state (6 atoms, 7×7×7 k-mesh, further k-points of its own for the field's response): 22 s on 16 vCPUs (AMD EPYC).", "pydefect, finite-size charge corrections, 10 runs: 2 to 3 s each on 4 vCPUs (AMD EPYC), summing to 23 s.", "Its runs, timed or not, include those on the perfect crystal, and any on an element, but not those behind its hull of competing phases."]}}